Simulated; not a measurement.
{"formula": "Zr3Ni8Ga", "space_group": "R3m", "property": "magnetic ground state among collinear orders", "method": {"name": "r²SCAN", "program": "dft", "known_error": "On metals of V to Ni other than oxides and halides in our tests, it told rightly whether a magnet has a net moment or is an antiferromagnet in 82 of 96, made strong magnets' net moments 14% too large on average, and gave moments to 13 of 22 that have no magnetic order. Its competing phases and elements may have used any of our builds. Put on one zero, their energies agreed within 0.13 meV per atom in nine of ten, but about one magnetic run in fifty ended in another state."}, "notes": ["The moments are spins alone, and a site's is that within a sphere whose radius is about 0.4 of its atom's shortest bond.", "A label such as Zr2 counts that element's sites, in the structure's order.", "The polarisation is averaged over about 0.1 eV.", "Moments that are too large can reverse the polarisation's sign, as they do in iron.", "In our tests r²SCAN made most magnetic metals' net moments too large, a few by over half. A weak moment can be several times too large, and even a large one may not be real."], "caution": "Some of these results are doubtful; see the notes after them.", "values": {"magnetic_order": "ferromagnetic", "kind_of_order_is_decided_in_this_method": false, "net_moment_μB_per_formula_unit": 0.58, "magnetisation_T": 0.042, "site_moments_μB": {"Zr2": -0.03, "Ni1": 0.1, "Ni2": 0.12, "Ni3": 0.07, "Ni4": 0.13}, "spin_polarisation_at_fermi_level_percent": 5, "list_of_orders": [{"order": "parallel spins", "energy_meV_per_magnetic_atom": 0}, {"order": "no moments", "energy_meV_per_magnetic_atom": 2.1}]}, "structure": {"cell": {"a": 4.83, "c": 23.675}, "sites": [["Zr", "3a", 0, 0, 0], ["Zr", "3a", 0, 0, 0.1278], ["Zr", "3a", 0, 0, 0.5161], ["Ni", "3a", 0, 0, 0.3181], ["Ni", "3a", 0, 0, 0.819], ["Ni", "9b", 0.1657, 0.8343, 0.4028], ["Ni", "9b", 0.1686, 0.8314, 0.9019], ["Ga", "3a", 0, 0, 0.6409]], "relaxed_in": "r²SCAN", "starting_structure": "a calculated one from the Alexandria database"}, "ground_state": {"method": "r²SCAN", "program": "dft", "energy_above_hull_meV_per_atom": 65}, "notes_on_the_results": {"notes": ["By their coarse meshes of k-points, the list's energies can be several meV off.", "The magnetic order is undecided, since the lowest states are too close to rank with confidence. One of them has no moments, and the values are for another. DFT often gives a metal weak moments that the real one lacks, so this one's may not be real.", "This is the lowest state found from nine collinear starts. The list's distances and energies, per magnetic atom, are from rougher runs with fewer k-points, on the structure relaxed from parallel spins. With the full k-points, and relaxed only where that promised a gain, the best other state lies 2.0 meV per magnetic atom higher. The atoms that count as magnetic here are 5/8 of the Ni."]}}